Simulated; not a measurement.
{"formula": "GaAl3Sb4", "space_group": "P-43m", "property": "surface energy and band edges", "of": {"face": "(2 1 0)", "termination": "half a plane of GaAl, with 2 Sb at 0.69 Å beneath it as cut"}, "method": {"name": "r²SCAN+rVV10 on a slab, with HSE06 for the band edges that are marked so", "program": "dft", "known_error": "In our tests on ten faces, ionisation energies were on average 0.4 eV off in HSE06 and 0.8 in r²SCAN, and up to 1.1 and 1.7 too low (MgO), and seven faces' affinities 0.3 and 0.4 eV off on average, and up to 0.9 and 1.2; the surface energy is untested."}, "notes": ["The cut leaves half of one plane on each side, and a face that ends in a whole plane can have very different values.", "The cut breaks 7.1 Al–Sb (2.66 Å) and 2.4 Ga–Sb (2.65 Å) bonds per nm², for the two new faces together.", "The slab is bare and stoichiometric. A learned potential (PET-OMat) chose its cut and starting positions, from which r²SCAN+rVV10 relaxed it, with its middle held. A reconstruction may have been missed.", "The remaining notes are on the crystal's structure and ground state.", "Without spin–orbit coupling, a narrow gap in r²SCAN+rVV10 of a compound of Sb, Te, Hg or Tl can be too wide as well as too narrow.", "With spin–orbit coupling a gap in r²SCAN+rVV10 is usually too narrow, so it needn't be nearer the real one than the gap without."], "caution": "Some of these results are doubtful; see the notes after them.", "structure": {"cell": {"a": 6.146}, "sites": [["Ga", "1a", 0, 0, 0], ["Al", "3c", 0, 0.5, 0.5], ["Sb", "4e", 0.2494, 0.2494, 0.2494]], "relaxed_in": "r²SCAN+rVV10", "starting_structure": "an ordered model of a disordered alloy, made by putting other elements into a structure from the Materials Project or the Crystallography Open Database and relaxing it with the learned potential PET-OMat", "slab": {"atoms": 96, "thickness_A": 16.5, "surface_cell": {"a": 12.29, "b": 13.74, "gamma": 90.0}}}, "values": {"surface_energy_J_per_m2": 0.96, "ionisation_energy_eV": 4.86, "electron_affinity_eV": 4.1, "ionisation_energy_hse06_eV": 4.99, "electron_affinity_hse06_eV": 3.87, "gap_at_face_eV": 0.77, "tensile_surface_stress_averaged_over_directions_N_per_m": 1.3, "outer_atoms_move_out_from_slab_middle_A": {"Ga": -0.79, "Al": -0.98}}, "ground_state": {"method": "r²SCAN+rVV10", "program": "dft", "energy_above_hull_meV_per_atom": 2, "magnetic_order": "none"}, "notes_on_the_results": {"notes": ["Relaxing forms new Al–Al bonds of 2.70 Å.", "It moves Ga atoms by up to 2.4 Å, so the values are of a face that has rearranged, and may no longer end as it was cut.", "The values leave out spin–orbit coupling, which takes the crystal's gap from 0.77 to 0.56 eV, and can move both band edges.", "Another cut of this face, which the learned potential puts about as low or lower, wasn't calculated to the end or failed a check."]}, "run_times": {"this_property": ["The learned potential PET-OMat, first guess at the structure, which DFT may not use (8 atoms): 8 s on 4 vCPUs (AMD EPYC).", "The learned potential PET-OMat, screening and relaxations of candidate slabs, 3 runs (at most 128 atoms): from 64 s (1 face) to 2.5 min (9 faces) on 16 vCPUs (Intel Xeon), summing to 4.9 min.", "r²SCAN+rVV10 single point, 18 runs: from 15 s (24 atoms, 20 k-points, cell with vacuum) to 2.1 min (48 atoms, 36 k-points, cell with vacuum) on 16 vCPUs (AMD EPYC), summing to 15 min.", "r²SCAN+rVV10 single point, 6 runs: from 12 s (8 atoms, 160 k-points) to 47 s (8 atoms, 864 k-points) on 4 vCPUs (AMD EPYC), summing to 2.4 min.", "r²SCAN+rVV10 relaxation in a fixed cell, 8 runs (cell with vacuum): from 19 s (24 atoms, 12 k-points, 4 steps) to 3.0 min (64 atoms, 4 k-points, 18 steps) on 16 vCPUs (AMD EPYC), summing to 11 min.", "r²SCAN+rVV10 single point with band energies, 4 runs (cell with vacuum): from 60 s (40 atoms, 20 k-points, bands at 16 k-points) to 3.7 min (96 atoms, 9 k-points, bands at 12 k-points) on 16 vCPUs (AMD EPYC), summing to 9.1 min.", "r²SCAN+rVV10 single point with band energies, 2 runs (8 atoms, bands at 1 k-point): 6 s (54 k-points) and 7 s (5×5×5 k-mesh) on 4 vCPUs (AMD EPYC).", "HSE06 single point (8 atoms, 54 k-points): 10 s on 16 vCPUs (AMD EPYC).", "HSE06 single point, 3 runs (6 k-points, cell with vacuum): from 5.0 min (24 atoms) to 46 min (48 atoms) on 16 vCPUs (AMD EPYC), summing to 90 min.", "HSE06 single point (64 atoms, 4 k-points, cell with vacuum): 91 min on 32 vCPUs (Intel Xeon).", "Together these used 83 vCPU-hours.", "These runs were for 6 cuts of its faces together."]}}